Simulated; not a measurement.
{"formula": "DyNi2B2C", "space_group": "I4/mmm", "property": "electric field gradients and quadrupole couplings", "method": {"name": "r²SCAN", "program": "our DFT code", "known_error": "In our tests on 74 crystals, 83 quadrupole couplings of various elements lay typically 10% from the measured ones, and within 25% four times in five, though small ones can be far off."}, "notes": ["The gradients are for atoms at rest. Vzz is the tensor's principal value of largest size. A coupling is the size of eQVzz/h, for the isotope's tabulated quadrupole moment Q (Stone, IAEA, INDC(NDS)-0833, 2021).", "The gradient at Ni is less sure than the known error says. In our repeats of gradients over 0.3 × 10²¹ V/m² that passed our other checks, our DFT code's and VASP's sizes differed by over a quarter at 17 of 48 sites of Ni and 12 of 44 of Ir, against 4% of all others.", "In our tests on five metals of lanthanides with 4f in the core, each relaxed in both codes, our DFT code's and VASP's gradients at atoms other than the lanthanide and Pt differed by up to a quarter, and small ones and their asymmetries by more.", "Any hyperfine field from the 4f moments of Dy is left out.", "The remaining notes are on the crystal's structure and ground state.", "Dy is calculated as trivalent, with its 4f electrons held in the core, so their moment and levels are left out. Its PAW file is pslibrary's, regenerated with an added f projector that was set by agreement with VASP."], "caution": "Some of these results are doubtful; see the notes after them.", "values": {"sites": {"Dy": {"Vzz_1e21_V_per_m2": null}, "Ni": {"Vzz_1e21_V_per_m2": 2.65, "asymmetry": 0.0, "isotope": "61Ni", "quadrupole_coupling_size_MHz": 10.4, "highest_NQR_line_MHz": 5.2}, "B": {"Vzz_1e21_V_per_m2": -1.24, "asymmetry": 0.0, "Vzz_axis": "along c (towards a neighbouring C)", "isotope": "11B", "quadrupole_coupling_size_MHz": 1.21, "highest_NQR_line_MHz": 0.607}, "C": {"Vzz_1e21_V_per_m2": -1.7, "asymmetry": 0.0}}}, "structure": {"cell": {"a": 3.52, "c": 10.36}, "sites": [["Dy", "2a", 0, 0, 0], ["Ni", "4d", 0, 0.5, 0.25], ["B", "4e", 0, 0, 0.356], ["C", "2b", 0, 0, 0.5]], "relaxed_in": "r²SCAN", "starting_structure": "a calculated one from the Materials Project"}, "ground_state": {"method": "r²SCAN", "program": "our DFT code", "energy_above_hull_meV_per_atom": 0, "magnetic_order_without_4f_moments": "none"}, "notes_on_the_results": {"notes": ["In 10²¹ V/m², Vzz comes out as +15.3 (asymmetry 0.00) at Dy. That isn't given as a value, since the 4f electrons are frozen as a round shell, which leaves out their own gradient.", "By Löwdin's projections, B's p orbital along the axis of Vzz holds 0.96 electrons, and the two across it 0.88 each on average. These counts move charge from anions to cations, so they compare only between sites with like neighbours, and to about 0.03 electron. In our tests an imbalance of under 0.2 electron followed the gradient poorly.", "At Ni and C, a coarser mesh of k-points may change the gradient by up to a quarter, or by 0.04 × 10²¹ V/m² where it is small."]}, "run_times": {"this_property": ["Our DFT code, r²SCAN single point with electric field gradients (6 atoms, 6,561 k-points): 12 s on 16 vCPUs (AMD EPYC).", "Our DFT code, r²SCAN single point with electric field gradients (6 atoms, 3,087 k-points): 11 s on 4 vCPUs (AMD EPYC).", "Our DFT code, r²SCAN single point (6 atoms, 1,600 k-points): 11 s on 4 vCPUs (AMD EPYC).", "Together these used 4.7 vCPU-minutes."]}}